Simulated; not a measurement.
{"formula": "CoRhGe", "space_group": "P4/nmm", "property": "plasma frequency and Fermi velocity", "method": {"name": "r²SCAN", "program": "The DFT code and BoltzTraP2 26.3.1", "known_error": "In our tests on 28 metals, its plasma frequencies missed the measured ones by 13% in the median and were mostly too high, most of all in the magnets Fe and FeSn, at 1.7 and 2.6 times the measured."}, "notes": ["BoltzTraP2 interpolated the bands from 537 irreducible k-points. The sums over the Fermi surface are at 300 K, without spin–orbit coupling, averaged over magnetic domains. The plasma frequency is Drude's, unscreened. All electrons are taken to have one mean free path λ, which isn't calculated. Correlations that make electrons heavier are left out.", "These are the figures of the magnetic order that is given, and can change much with that order.", "The remaining notes are on the crystal's structure and ground state.", "r²SCAN puts the magnetic metals Cr, Fe and Co too low in energy beside many of their compounds, so one that has been made can seem unstable, most of all where that element is among its competing phases.", "r²SCAN can give a metal moments that are too large, or that the real one lacks, and can choose the wrong order."], "caution": "The crystal's structure or ground state is in some doubt; see the notes after the results.", "structure": {"origin_choice": 2, "cell": {"a": 3.537, "c": 6.373}, "sites": [["Co", "2a", 0.75, 0.25, 0], ["Rh", "2c", 0.25, 0.25, 0.3493], ["Ge", "2c", 0.25, 0.25, 0.73]], "relaxed_in": "r²SCAN", "starting_structure": "a calculated one from the Alexandria database"}, "values": {"plasma_frequency_eV": 3.2, "rms_fermi_velocity_1e5_m_per_s": 3.97, "resistivity_times_mean_free_path_1e-16_ohm_m2": 22.2, "lowest_plasma_frequency_eV": 2.32, "highest_plasma_frequency_eV": 3.56, "resistivity_times_mean_free_path_along_best_axis_1e-16_ohm_m2": 18.0, "resistivity_times_mean_free_path_along_worst_axis_1e-16_ohm_m2": 41.7, "spin_polarisation_of_current_percent": 42}, "ground_state": {"method": "r²SCAN", "program": "dft", "energy_above_hull_meV_per_atom": 104, "magnetic_order": "ferromagnetic", "kind_of_order_is_decided_in_this_method": false}, "notes_on_the_results": {"notes": ["The plasma frequency is 3.56 eV in the ab plane and 2.32 along c, with a root mean square of 3.20.", "The resistivity times λ is 18.0 × 10⁻¹⁶ Ω m² in the ab plane and 41.7 along c, with a harmonic mean of 22.2.", "The mean plasma frequency is 2.69 eV for the majority spin and 1.73 eV for the minority spin, which add in squares. In these sums the two spins have 0.10 and 0.23 states per eV and atom, with root-mean-square velocities of 6.13 and 2.56 × 10⁵ m/s. With one relaxation time, the current's spin polarisation is 42%, in favour of the majority spin.", "The remaining notes are on the crystal's structure and ground state.", "The magnetic order is undecided, since an order that lay near or below parallel spins in rougher runs has no final run on this structure.", "A distortion to a lower symmetry strains the crystal by up to 0.5% and shifts atoms by up to 0.06 Å, which is averaged out in the structure that is given."]}, "run_times": {"this_property": ["r²SCAN single point with band energies, 6 runs (12 atoms, 576 k-points, spin-polarised): from 18 s (bands at 93 k-points) to 43 s (bands at 258 k-points) on 16 vCPUs, summing to 3.1 min.", "BoltzTraP2, band interpolation and Boltzmann transport, 3 runs (12 atoms, 14 bands): from 8 s (93 irreducible k-points) to 9 s (537 irreducible k-points) on 4 vCPUs (AMD EPYC), summing to 26 s.", "Together these used 51 vCPU-minutes."]}}